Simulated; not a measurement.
{"formula": "GdOS", "space_group": "Cmce", "property": "effective masses", "method": {"name": "r²SCAN without spin–orbit coupling or phonons, as the bare bands' conductivity masses, averaged over each edge's carriers at 300 K", "program": "The DFT code and BoltzTraP2 26.3.1", "known_error": "We have no test on magnets, whose masses depend strongly on the functional."}, "notes": ["A carrier's mass is the harmonic mean over directions.", "The distance to the next band is the least at one k-point, among the states within 0.1 eV of the edge.", "Spin–orbit coupling on its heavy atoms can change the masses markedly.", "The moments are held in their order, which a real crystal may have lost at 300 K. Another order, even of nearly the same energy, can halve or double a heavy mass.", "Coordinates of k are in the reciprocal axes of the conventional cell.", "The remaining notes are on the crystal's structure and ground state.", "The gap in r²SCAN is typically 20 to 30% too narrow, by our tests.", "r²SCAN can choose the wrong magnetic order, or give one to a crystal that really has none."], "values": {"electron_mass_mₑ": 0.65, "electron_masses_by_direction_mₑ": {"along c": 0.44, "along b": 0.45, "along a": 13}, "electron_density_of_states_mass_mₑ": 5.3, "effective_density_of_conduction_states_at_300_K_per_cm3": 3e+20, "conduction_bottom_at": "near k = (1, 0.25, 0.27)", "distance_to_the_next_conduction_band_of_its_spin_eV": 0.0, "hole_mass_mₑ": 0.69, "hole_masses_by_direction_mₑ": {"along b": 0.46, "along c": 0.47, "along a": 17}, "hole_density_of_states_mass_mₑ": 1.3, "effective_density_of_valence_states_at_300_K_per_cm3": 3.9e+19, "valence_top_at": "zone-boundary point k = (1, 0, 0)", "distance_to_the_next_valence_band_of_its_spin_eV": 1.56}, "structure": {"cell": {"a": 12.595, "b": 5.73, "c": 5.719}, "sites": [["Gd", "8d", 0.1628, 0, 0], ["O", "8e", 0.25, 0.2425, 0.25], ["S", "8f", 0, 0.1288, 0.6295]], "relaxed_in": "r²SCAN", "starting_structure": "a calculated one from the Alexandria database"}, "ground_state": {"method": "r²SCAN", "program": "dft", "energy_above_hull_meV_per_atom": 23, "magnetic_order": "antiferromagnetic"}, "run_times": {"this_property": ["r²SCAN single point with band energies, 7 runs (12 atoms, 200 k-points, spin-polarised): from 15 s (bands at 1 k-point) to 72 s (bands at 261 k-points) on 16 vCPUs (Intel Xeon), summing to 5.7 min.", "BoltzTraP2, band interpolation and Boltzmann transport (12 atoms, 6 bands, 827 irreducible k-points): 26 s on 4 vCPUs (Intel Xeon).", "Together these used 92 vCPU-minutes."]}}